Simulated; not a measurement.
{"film": "amorphous In–Ga–Zn oxide (In:Ga:Zn = 2:1:1)", "defect": "one added H", "method": "Plane-wave PAW DFT in VASP 6.6.1, with the potentials In_d, Ga_d_GW, Zn, O and H, at 450 eV, in a periodic amorphous cell of about 72 metal atoms, made self-consistent at the one k-point (¼, ¼, ¼). Each run begins with a rough one in PBEsol, which in a charged cell gives a BRMIX warning, as it starts from neutral atoms. Every run is a single point at a structure that r²SCAN relaxed in our DFT code, in a cell that a learned potential had quenched. A defect's structure is a minimum from a search about one site. It needn't be the lowest there, nor its charge the stable one. The cell has one defect for about 100 O, and a uniform background cancels any charge. Its O are matched to the perfect film's by the least movement, which also names any vacant site, and a distance from the defect is from the nearest of that site and its H. r²SCAN and LAK are meta-GGAs, and HSE06 is a screened hybrid. A shift is a core electron's binding energy, as XPS sees it, less its element's mean in the perfect cell. An initial-state shift has no hole, and is that of the depth of r²SCAN's 1s level, for the metals too. A shift with the hole comes from the cost in total energy of taking an electron from one atom's O 1s, In 3d, Ga 2p or Zn 2p shell and out of the cell, while the valence electrons relax, without spin, and the atoms and the other core electrons are held. That cost less the 1s level's depth is set against its mean over eight O, or two atoms of that metal, drawn at random from the perfect cell, and the difference is added to the initial-state shift. A defect's cell is aligned with the perfect one on the levels of the half of the atoms that lie furthest from the defect. The atoms described are any hydroxyl's O, the nearest metal to any H on metal and, where electrons are trapped, the nearby metal or pair of metals whose spheres gain most s electrons in r²SCAN. Beside an H, those must also match the metals that hold the electrons in our DFT code. If that leaves no O or no metal, the most changed one is added, which is that within 4 Å whose 1s level the defect moves most, up or down. In, Ga and Zn count as bonded to O within 2.65, 2.35 and 2.5 Å, and to H within 2.45, 2.2 and 2.25, and H to O within 1.3.", "film's_making": "The film is modelled by 8 cubic, periodic and stoichiometric cells of 171 atoms, with no surface and no hydrogen of their own. A learned potential cooled each from a melt, at 10 K/ps from 1,900 to 700 K, at no pressure. r²SCAN relaxed the cells to zero pressure, though a cube keeps a shear stress of about 1 GPa, and aged them: it put a vacancy (neutral, and +2) or a proton at each O, or a hydride beside each metal atom, relaxed, undid that and relaxed again, and kept any form that was over 0.04 eV lower with no O–O or metal–metal bond. A wider search can still find lower ones. A sputtered or ALD film isn't made so, and its structure may differ.", "known_errors": "An initial-state shift can have the wrong sign beside a defect: in our first 450 or so defects, r²SCAN's hole added 0.4 to 1.0 eV at a hydroxyl, and took 0.3 to 1.0 eV from a metal with trapped electrons, 0.2 ± 0.1 from a hydride's metal and 0.1 ± 0.2 from an O beside a vacancy. Beside a charged defect that was alone, with no free carriers, the shifts would be roughly 0.2 eV higher for each positive charge and lower for each negative one, which can be 100% of them, and that isn't added. The few drawn atoms leave the zero of the shifts with a hole unsure by about 0.04 eV, or 8% of a shift of 0.5 eV. In five defects' cells, a cutoff of 600 eV or four k-points moved r²SCAN's shifts by at most 0.01 eV, or 2% of their mean size. Between gases, such shifts were within about 5% of those of PySCF with all electrons, though each metal had only two or three gases. No larger cell was tried, and no second code has repeated a film.", "lab_check": "Against hydroxyls' measured O 1s shifts in eight crystalline hydroxides and oxyhydroxides, r²SCAN's were 14% (0.16 eV) off on average, mostly too small, which passes our bar of 25%. LAK's and HSE06's were 12% off. In amorphous InGaZnO₄, ZnGa₂O₄ and ZnAl₂O₄, seven separations of O 1s from a metal's line, less the same in that metal's own oxide, were 92% (0.23 eV) off in r²SCAN, which misses that bar, though the sources themselves scatter by 0.1 to 0.3 eV. The shifts of metal–metal bonds in GaSe and InSe had the right sign and were 33% too small, but are too few for a test. No shift at a vacancy or a hydride was checked.", "series": "XPS shifts: added H atoms in amorphous In–Ga–Zn oxide (In:Ga:Zn = 2:1:1)", "cell": {"name": "cell 7, site 149", "atoms_with_no_defect": "In36 Ga18 Zn18 O99", "side_Å": 13.11, "film's_density_g/cm³": 6.1}, "charge": "−1", "hydrogen_is": "H on metal", "atoms_within_4_Å_of_the_defect_or_described_below,_by_their_numbers_in_this_cell,_xyz_in_Å": "H 171: 0.00 0.00 0.00; In 32: -1.04 -0.35 1.35; Zn 56: 1.51 1.44 -1.08; O 138: 0.85 -0.02 -2.21; O 78: 2.05 1.57 0.90; O 92: -0.48 -2.50 1.13; O 89: -2.66 0.85 0.69; Ga 43: 1.61 -1.64 -1.93; O 108: 2.58 -1.60 -0.34; O 120: -0.06 0.32 3.08; O 163: 0.58 3.15 -0.75; O 128: -2.50 -1.54 -1.50; O 149: 1.91 -1.29 2.46; In 14: -1.38 -3.04 -0.72; In 28: 1.58 -2.89 0.99; O 135: 0.53 -3.06 -1.57; Zn 66: -0.26 0.35 -3.66; In 33: 1.92 1.01 3.06; In 26: -3.72 0.04 -0.91; In 2: 1.03 3.46 1.29; O 85: -2.54 -1.35 2.63; O 96: -0.76 3.04 2.38", "about_this_form": ["This form came from a search for H on metal, which usually isn't the lowest at this charge: in r²SCAN a hydroxyl beside a metal–metal bond is often lower."], "atoms": [{"line": "O 1s of atom 89", "is": "the most changed O within 4 Å", "neighbours_(and_how_many_O_each_metal_has)": "In at 2.09 Å (5 O), In at 2.12 Å (4 O), In at 2.18 Å (6 O), In at 2.53 Å (6 O)", "from_the_defect_Å": 2.87, "in_the_perfect_film": "In at 2.01 Å (4 O), In at 2.11 Å (5 O), In at 2.19 Å (5 O)", "moved_from_there_Å": 0.66, "initial-state_shift_in_r²SCAN_eV": -0.67, "of_which_the_change_from_the_perfect_film_eV": -0.6, "shift_with_the_hole_eV": {"r²SCAN": -0.81, "LAK": -0.82, "HSE06": -0.82}}, {"line": "In 3d of atom 32", "is": "the nearest metal to an H on metal", "neighbours": "O at 2.09, 2.12, 2.21 and 2.23 Å; H at 1.74 Å; nearest metal Zn at 3.28 Å", "from_the_defect_Å": 1.74, "in_the_perfect_film": "O at 2.01, 2.04, 2.10 and 2.12 Å; nearest metal Zn at 3.31 Å", "moved_from_there_Å": 0.26, "initial-state_shift_in_r²SCAN_eV": -0.29, "of_which_the_change_from_the_perfect_film_eV": -0.75, "shift_with_the_hole_eV": {"r²SCAN": -0.51, "LAK": -0.54, "HSE06": -0.57}}], "other_atoms_within_4_Å": {"columns": "the atom (and its neighbours), its distance from the defect in Å, its initial-state shift in r²SCAN, and the change in that from the perfect film, in eV", "rows": ["Zn 56 (4 O) 2.35 0.09 0.08", "O 138 (GaZn2) 2.37 0.01 -0.17", "O 78 (In3Zn) 2.73 -0.24 -0.12", "O 92 (In4) 2.79 0.23 -0.52", "Ga 43 (4 O) 3.00 -0.17 -0.03", "O 108 (In2Ga) 3.05 -0.29 -0.10", "O 120 (In3Zn) 3.09 -0.10 -0.37", "O 163 (InGaZn) 3.29 -0.29 0.05", "O 128 (In2Zn) 3.30 -0.09 0.04", "O 149 (In3Zn) 3.37 -0.67 -0.21", "In 14 (5 O) 3.41 -0.14 0.01", "In 28 (5 O) 3.44 -0.24 -0.13", "O 135 (In2Ga) 3.49 -0.16 0.00", "Zn 66 (4 O) 3.69 0.08 -0.06", "In 33 (6 O) 3.76 0.44 -0.06", "In 26 (5 O) 3.83 -0.01 -0.22", "In 2 (5 O, was 6 O) 3.83 -0.26 -0.01", "O 85 (In2Ga, was In3Ga) 3.90 -0.42 -0.47", "O 96 (In3) 3.94 -0.76 -0.10"]}, "initial-state_shifts_in_r²SCAN_of_the_cell's_99_O": {"mean_change_from_the_perfect_film_of_the_12_within_4_Å_eV": -0.21, "greatest_eV": {"here": 0.92, "at_the_same_sites_in_the_perfect_film": 0.89}, "number_over_+0.8_eV": {"here": 2, "at_the_same_sites_in_the_perfect_film": 2}}, "rough_addition_to_the_shifts_beside_the_defect_if_it_were_alone,_with_no_background_or_free_carriers,_as_a_point_charge_in_the_film's_calculated_static_permittivity_eV": -0.18, "mean_seconds_for_one_hole_on_16_vCPUs,_with_the_last_two_starting_from_r²SCAN's_orbitals": {"the start in PBEsol": 342, "r²SCAN": 522, "LAK": 672, "HSE06": 3535}, "run_times": ["r²SCAN ground state, with core levels and field gradients, in VASP, 2 runs (171 to 172 atoms): 644 to 683 s each on 16 vCPUs (AMD EPYC, Intel Xeon).", "single points with a core hole in r²SCAN, then LAK, then HSE06, in VASP, 2 runs (172 atoms): 5,048 to 5,098 s each on 16 vCPUs (Intel Xeon).", "LAK ground state, with core levels and field gradients, in VASP (172 atoms): 701 s on 16 vCPUs (Intel Xeon).", "HSE06 ground state, with core levels and field gradients, in VASP (172 atoms): 4,107 s on 16 vCPUs (Intel Xeon)."]}